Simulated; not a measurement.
{"formula": "ScTaSn", "space_group": "P4/nmm", "property": "Bader charges", "method": {"name": "r²SCAN, with Bader's analysis of the density", "program": "our DFT code", "known_error": "In our tests on over 100 crystals, our DFT code's and VASP's mean charges of an element differed by 0.01 e in the median, and by about 0.3 e at most, in perchlorates, where our DFT code's match a calculation with all the electrons."}, "notes": ["A Bader charge is not an oxidation state: in a salt it's usually smaller, and in an alloy it also counts how the atoms share the space.", "Our own script averages the atoms' charges, and gives any maximum of the density on a bond between two like atoms of a non-metal or metalloid to those atoms.", "Electrons between the atoms, as in an electride, count as an atom's unless the density has a maximum there.", "The values leave out spin–orbit coupling."], "caution": "The crystal's structure or ground state is in some doubt; see the notes after the results.", "values": {"mean_charges_e": {"Sc": 1.48, "Ta": 0.17, "Sn": -1.65}, "mean_basin_volumes_Å3": {"Sc": 12.6, "Ta": 19.9, "Sn": 32.1}}, "structure": {"origin_choice": 2, "cell": {"a": 4.094, "c": 7.704}, "sites": [["Sc", "2c", 0.25, 0.25, 0.3384], ["Ta", "2a", 0.75, 0.25, 0], ["Sn", "2c", 0.25, 0.25, 0.7281]], "relaxed_in": "r²SCAN", "starting_structure": "a calculated one from the Alexandria database"}, "ground_state": {"method": "r²SCAN", "program": "our DFT code", "energy_above_hull_meV_per_atom": 55, "magnetic_order": "ferromagnetic", "kind_of_order_is_decided_in_this_method": false}, "notes_on_the_results": {"notes": ["The remaining notes are on the crystal's structure and ground state.", "The magnetic order is undecided, since the lowest states are too close to rank with confidence. DFT often gives a metal weak moments that the real one lacks, so this one's may not be real."]}, "run_times": {"this_property": ["Our DFT code, r²SCAN single point with Bader charges (6 atoms, 648 k-points, spin-polarised): 53 s on 4 vCPUs (AMD EPYC)."]}}